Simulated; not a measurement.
{"formula": "BaIr2P2", "space_group": "I4/mmm", "property": "electric field gradients and quadrupole couplings", "method": {"name": "r²SCAN", "program": "dft", "known_error": "These runs use's own PAW data, which differ from the ground state's."}, "notes": ["The gradients are for atoms at rest. Vzz is the tensor's principal value of largest size. A coupling is the size of eQVzz/h, for the isotope's tabulated quadrupole moment Q (Stone, IAEA, INDC(NDS)-0833, 2021).", "Spin–orbit coupling is left out, which can move the gradients at and beside Ir. In our tests it moved some heavy elements' by next to nothing, and Bi's in Bi₂Se₃ by over half.", "The remaining notes are on the crystal's structure and ground state.", "A real form can lie above another if it is made at high pressure or temperature. DFT can also misrank two forms, as r²SCAN puts rutile above anatase, and hcp Co above bcc."], "caution": "Some of these results are doubtful; see the notes after them.", "values": {"sites": {"Ba": {"Vzz_1e21_V_per_m2": -7.92, "asymmetry": 0.0, "isotope": "137Ba", "quadrupole_coupling_size_MHz": 45.2, "highest_NQR_line_MHz": 22.6}, "Ir": {"Vzz_1e21_V_per_m2": 3.08, "asymmetry": 0.0, "Vzz_axis": "along c", "isotope": "191Ir", "quadrupole_coupling_size_MHz": 60.7, "highest_NQR_line_MHz": 30.4}, "P": {"Vzz_1e21_V_per_m2": -3.56, "asymmetry": 0.0}}}, "structure": {"cell": {"a": 3.958, "c": 12.758}, "sites": [["Ba", "2a", 0, 0, 0], ["Ir", "4d", 0, 0.5, 0.25], ["P", "4e", 0, 0, 0.3504]], "relaxed_in": "r²SCAN", "starting_structure": "a measured one from the Crystallography Open Database"}, "ground_state": {"method": "r²SCAN", "program": "dft", "energy_above_hull_meV_per_atom": 28, "magnetic_order": "none"}, "notes_on_the_results": {"notes": ["By Löwdin's projections in the DFT code, Ir's d orbitals hold 8.05 electrons, and dxy + dx²−y² − (dxz + dyz)/2 − dz² is −0.20, with z along the axis of Vzz. These counts move charge from anions to cations, so they compare only between sites with like neighbours, and to about 0.03 electron. A positive imbalance makes Vzz more positive, but uneven p orbitals, which aren't counted, often outweigh it.", "The gradient at Ir is less sure than the known error says.", "At Ba and P, a coarser mesh of k-points may change the gradient by up to a quarter, or by 0.04 × 10²¹ V/m² where it is small.", "The remaining notes are on the crystal's structure and ground state.", "The crystal lies 28 meV per atom above another structure of this formula, one from Alexandria in space group C2/c."]}, "run_times": {"this_property": ["r²SCAN single point with electric field gradients (5 atoms, 3,969 k-points): 22 s on 4 vCPUs (Intel Xeon).", "r²SCAN single point with electric field gradients on a coarser k-mesh as a check (5 atoms, 1,944 k-points): 15 s on 4 vCPUs (Intel Xeon).", "r²SCAN single point (5 atoms, 972 k-points): 7 s on 4 vCPUs (AMD EPYC).", "Together these used 2.9 vCPU-minutes."]}}